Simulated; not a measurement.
{"formula": "Li2IrO3", "space_group": "P-1", "property": "the electronic and static permittivities, Born charges and optical vibrations at Γ", "method": {"name": "the dielectric response, starting from the crystal as relaxed in r²SCANh", "program": "our DFT code", "as_run": ["Our DFT code calculated the response to a field and the vibrations at Γ by perturbation theory in r²SCANh, for the relaxed crystal. The force constants come from a coarser k-mesh than usual, and are corrected by the change that r²SCAN shows between the two."], "in_general": "Perturbation theory gives the electronic permittivity and, except in most magnets, the Born charges. Where it can't take the ground state's functional, another stands in. Harmonic vibrations give the ions' part. Against measurements, r²SCAN's electronic permittivity was typically 5% off (HSE06's 2%), at worst 31% high or 66% low, and the top frequency 3%. Across 120 crystals, r²SCAN's static permittivity was typically 4% off below 20, and 21% above. Our DFT code gives the electrons' response and force constants. A repeat uses VASP. Our own scripts take slopes where runs give only forces or Berry phases, impose symmetry and sum rules, find the modes, and apply Gonze and Lee's formulas."}, "notes": ["Our DFT code calculated the response to a field and the vibrations at Γ by perturbation theory in r²SCANh, for the relaxed crystal. The force constants come from a coarser k-mesh than usual, and are corrected by the change that r²SCAN shows between the two."], "caution": "Some of these results are doubtful; see the notes after them.", "values": {"electronic_permittivity": null, "static_permittivity": null, "refractive_index": null, "birefringence": null, "lowest_optical_vibration_at_Γ_in_cm⁻¹": null, "highest_vibration_at_Γ_without_the_longitudinal_shift_in_cm⁻¹": null, "highest_vibration_at_Γ_with_the_longitudinal_shift_in_cm⁻¹": null}, "structure": {"cell": {"a": 4.926, "b": 4.939, "c": 5.057, "alpha": 81.3, "beta": 71.99, "gamma": 64.39}, "sites": [["Li", "1a", 0, 0, 0], ["Li", "1f", 0.5, 0, 0.5], ["Li", "2i", 0.1474, 0.6863, 0.5037], ["Ir", "2i", 0.3472, 0.3469, 0.9979], ["O", "2i", 0.0728, 0.346, 0.7796], ["O", "2i", 0.2689, 0.0056, 0.2208], ["O", "2i", 0.409, 0.6791, 0.7398]], "relaxed_in": "r²SCANh", "starting_structure": "a calculated one from the Open Quantum Materials Database"}, "notes_on_the_results": {"notes": ["This tool's values are printed only as calculated, and are too unsure to count as results. The response to a field didn't converge with the k-points of our usual mesh, and a run on a finer one gave no result.", "Electronic permittivity ε∞, with the ions held: principal values of 3.73, 6.09 and 8.71, with a mean of 6.18. Well below the gap and above the vibrations, the mean gives a refractive index of 2.485, and the birefringence is 1.021.", "Born charges in e, as means over directions, with their range over an element's sites: Li +1.08 to +1.36, Ir +2.78, O −2.04 to −1.23.", "Static permittivity, with the ions free and the cell held: principal values of 10.6, 16.3 and 41.4, with a mean of 22.8. Of the 16.6 that the ions add to the mean, 10.8 comes from the vibration at 102 cm⁻¹ (kinetic energy 94% Li). The polar vibrations' mean frequency, weighted by what each adds and taken over inverse squares, is 124 cm⁻¹.", "Optical vibrations at Γ, without the longitudinal shift, run from 102 to 707 cm⁻¹, and number 33. The lowest one's kinetic energy is 94% Li, and the highest one's 100% O. With the field that a long polar wave brings, the highest frequency in any direction is 761 cm⁻¹, and that vibration's kinetic energy is 80% O and 12% Li."], "on_the_method": {"caveats": ["This tool's values are printed only as calculated, and are too unsure to count as results."]}}, "run_times": {"this_calculation": ["Our DFT code, r²SCANh DFPT Γ-point phonons with their ground state (24 atoms, 24 k-points): 70 min on 16 vCPUs (Intel Xeon).", "Our DFT code, r²SCAN DFPT Γ-point phonons with their ground state, 2 runs (24 atoms): 28 s (24 k-points) and 2.1 min (192 k-points) on 16 vCPUs.", "Our DFT code, r²SCANh single point (24 atoms, 40 k-points): 24 s on 16 vCPUs (Intel Xeon).", "Our DFT code, r²SCANh DFPT permittivity and Born charges with their ground state (24 atoms, 40 k-points): 8.2 min on 16 vCPUs (AMD EPYC).", "Our DFT code, r²SCANh DFPT permittivity and Born charges with their ground state, unfinished (24 atoms, 168 k-points): 12 h on 32 vCPUs (Intel Xeon).", "Together these used 415 vCPU-hours."]}}